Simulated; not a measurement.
{"formula": "Y2S", "space_group": "P-3m1", "property": "orbital make-up of the electronic states", "method": {"name": "r²SCAN+rVV10, with Löwdin's projections of the states", "program": "our DFT code", "known_error": "In our tests on 61 crystals, our DFT code and VASP agreed within 0.05 eV on a centre and 1 point on a share nine times in ten, but another choice of orbitals often changes a share by 10 to 60% of itself, and typically moves a centre by 0.1 eV, or by 0.3 for an early metal's d and 0.7 for a metal's p."}, "notes": ["Our DFT code projects the states on free atoms' orbitals, made orthogonal by Löwdin's method, and our own script averages over energy, so counts and shares are approximate.", "A shell's centre is the mean energy of the middle 80% of its filled states, over all its element's atoms, and its marks are the means around their 10% and 90% points. Its count includes its share of the bonds, so a formally empty shell has one too.", "Energies are from the Fermi level, and states are counted down to −17 eV. A shell may have gaps between its marks, so its centre is a mean and needn't be a level. Weight in a distant band can pull a mark far out, and the centre too.", "Densities of states are of both spins, and are converged to about 5%, except beside narrow peaks and in dips. Those at the Fermi level are averaged over about 0.1 eV, so beside a steep edge they take in its tail.", "The rest of the states lies in shells that aren't named, such as most elements' outer s, or in no orbital, as between the atoms. Most metals' empty p shells aren't projected on, so their neighbours' counts and shares take in part of that weight.", "The d shell of Y is wide enough to take in part of the neighbours' states, so its weight in the filled states and at the Fermi level can be too high."], "caution": "The crystal's structure or ground state is in some doubt; see the notes after the results.", "structure": {"cell": {"a": 3.773, "c": 18.812}, "sites": [["Y", "2c", 0, 0, 0.2458], ["Y", "2d", "1/3", "2/3", 0.0865], ["Y", "2d", "1/3", "2/3", 0.4202], ["S", "1a", 0, 0, 0], ["S", "2d", "1/3", "2/3", 0.6675]], "relaxed_in": "r²SCAN+rVV10", "starting_structure": "a calculated one from the Alexandria database"}, "values": {"filled_shells": {"Y 4d": {"electrons_per_atom": 2.1, "centre_eV": -2.39, "lower_mark_eV": null, "upper_mark_eV": -0.5}, "S 3p": {"electrons_per_atom": 4.6, "centre_eV": -5.46, "lower_mark_eV": -6.3, "upper_mark_eV": -4.5}}, "states_at_the_fermi_level_per_eV_per_atom": 0.51, "mean_states_per_eV_per_atom_in_ranges_from_the_fermi_level": {"−1.5 to 0 eV": 0.56, "−0.3 to 0 eV": 0.25, "0 to 0.3 eV": 1.32, "0 to 1.5 eV": 0.8}, "shares_at_the_fermi_level_percent": {"Y 4d": 84, "S 3p": 4, "the rest": 12}, "states_at_the_fermi_level_per_eV_per_atom_of_its_element": {"Y 4d": 0.65, "S 3p": 0.057}}, "ground_state": {"method": "r²SCAN+rVV10", "program": "our DFT code", "energy_above_hull_meV_per_atom": 31, "magnetic_order": "antiferromagnetic"}, "notes_on_the_results": {"notes": ["Part of Y 4d lies far down, among the s bands, which pull its lower mark down to −8.0 eV, so that isn't given as a value.", "Within 1.5 eV of the Fermi level the density of states, per eV and atom and averaged over about 0.1 eV, is highest (1.50) at +0.20 eV. It stays above half of that from +0.03 to +0.42 eV. Within 1.5 eV of the Fermi level it is lowest (0.21) at −0.20 eV.", "The remaining notes are on the crystal's structure and ground state.", "Another structure of this formula, one from OQMD in space group P4/nmm, lies 22 meV per atom below the crystal.", "DFT often gives a metal weak moments that the real one lacks, so this one's may not be real."]}, "run_times": {"this_property": ["Our DFT code, r²SCAN+rVV10 single point with density of states (9 atoms, 363 k-points, 1,600-point k-mesh for the density of states, spin-polarised): 6.1 min on 16 vCPUs (Intel Xeon)."]}}